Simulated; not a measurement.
{"formula": "YMn6Al6", "space_group": "Imm2", "property": "magnetic moments under pressure", "method": {"name": "r²SCAN, from cells of slightly less and more volume with the shape and atoms relaxed, at 0 K", "program": "dft", "known_error": "In our tests of r²SCAN on three strongly magnetic metals, the net moment's fall with pressure was within 12% of the measured one in two of them, but three times too small in YFe₂, and in 29 crystals whose d ln m/d ln V was 1 or more, another meta-GGA found no magnetic order in half, and typically differed by a factor of two in the rest."}, "notes": ["r²SCAN can give V, Cr or Mn moments that are too large, or that the real metal lacks, and may then make it far too soft. In one test, on ten metals in which a third or more of the atoms were of those elements and had at least 1 μB, three bulk moduli were 24 to 43% below the measured ones, and the rest within 18%.", "The remaining notes are on the crystal's structure and ground state.", "r²SCAN can give a metal moments that are too large, or that the real one lacks, and can choose the wrong order.", "r²SCAN's large moments on Mn made several metals' volumes over 5% too large in our tests."], "values": {"log_moment_slope_with_log_volume": 1.05, "hydrostatic_bulk_modulus_GPa": 86.8}, "structure": {"cell": {"a": 8.761, "b": 9.01, "c": 5.141}, "sites": [["Y", "2a", 0, 0, 0], ["Mn", "4c", 0.2366, 0, 0.4898], ["Mn", "8e", 0.249, 0.2547, 0.76], ["Al", "4c", 0.3437, 0, 0.9714], ["Al", "4d", 0, 0.1941, 0.5103], ["Al", "4d", 0, 0.3509, 0.027]], "relaxed_in": "r²SCAN", "starting_structure": "a calculated one from the Materials Project"}, "ground_state": {"method": "r²SCAN", "program": "dft", "energy_above_hull_meV_per_atom": 33, "magnetic_order": "antiferromagnetic"}, "notes_on_the_results": {"notes": ["With 2% less and more volume (steps of 0.02 in ln V), and the shape and atoms relaxed, in the same magnetic order, the pressure changes by +1.82 and −1.65 GPa, which is a bulk modulus of 86.8 GPa. Each 1% of volume changes a by 0.28%, b by 0.31% and c by 0.41%.", "The integral of the spin density's size, which is 1.67 μB per atom, changes by −2.12% when squeezed and by +2.06% when stretched, so d ln m/d ln V is 1.05.", "The remaining notes are on the crystal's structure and ground state.", "The crystal's relaxation began in space group Immm with 13 atoms in the primitive cell, and didn't keep that symmetry."]}, "run_times": {"this_property": ["r²SCAN relaxation in a fixed cell, 6 runs (26 atoms, 224 k-points, spin-polarised): from 65 s (3 steps) to 1.9 min (5 steps) on 16 vCPUs (AMD EPYC), summing to 8.5 min."]}}